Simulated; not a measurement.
{"formula": "MgZr4Ir5", "space_group": "P4/mmm", "property": "relaxed structure and formation energy", "method": {"name": "r²SCAN", "program": "our DFT code", "known_error": "On alloys and other crystals with few anions or none in our tests, it missed measured formation enthalpies by 0.05 eV per atom and volumes by 1.5% on average. Its competing phases and elements may have used any of our builds. Put on one zero, their energies agreed within 0.13 meV per atom in nine of ten, but about one magnetic run in fifty ended in another state."}, "notes": ["A learned potential took the relaxation's first steps, and DFT finished it. No distortion of lower symmetry was looked for, except any that an order of spins or orbitals brings, so the crystal may be unstable against one.", "The values with spin–orbit coupling rest on a further run, with no atom moved. All the others leave it out. In our tests on six compounds, our DFT code and VASP differed by 0.01 eV per atom on average in the coupling's effect on the formation energy.", "The hull is built from a list of measured and predicted phases of these elements, in the same method. Most of those were relaxed by a learned potential and then loosely by DFT, which in a few left the potential's cell as it was.", "In our tests the cohesive energies of 22 transition metals missed by 0.4 eV per atom on average, and a compound carries its elements' errors in proportion.", "The states at the Fermi level are averaged over about 0.1 eV.", "A label such as Zr1 counts that element's sites, in the structure's order.", "The formation energy is relative to hcp Mg, ω-Zr (lower in r²SCAN than its usual form) and fcc Ir.", "Our list of phases has no other structure of this formula, so none was compared."], "values": {"formation_energy_eV_per_atom": -0.832, "energy_above_hull_meV_per_atom": 87, "cohesive_energy_eV_per_atom": 6.84, "band_gap_eV": 0.0, "states_at_fermi_level_per_eV_per_atom": 0.54, "unenhanced_sommerfeld_coefficient_mJ_per_K2_per_mol_of_atoms": 1.27, "density_g_per_cm3": 12.93, "volume_Å3_per_atom": 17.34, "magnetic_order": "none", "formation_energy_with_spin_orbit_eV_per_atom": -0.815, "band_gap_with_spin_orbit_eV": 0.0, "states_at_fermi_level_with_spin_orbit_per_eV_per_atom": 0.56, "dimensions_of_bonding": 3, "is_polar": false, "nearest_neighbours_Å": {"Zr–Ir": 2.77, "Mg–Ir": 2.82}, "neighbours": {"Mg": "8 Ir at 2.82 Å and 2 Zr at 2.96 Å", "Zr1": "8 Ir (4 at 2.77 and 4 at 2.88 Å), 1 Mg at 2.96 Å and 5 Zr (1 at 3.19 and 4 at 3.35 Å)", "Zr2": "8 Ir (4 at 2.83 and 4 at 2.84 Å) and 6 Zr (1 at 3.15, 1 at 3.19 and 4 at 3.35 Å)", "Ir1": "8 Zr at 2.84 Å and 6 Ir (2 at 3.13 and 4 at 3.35 Å)", "Ir2": "4 Zr at 2.77 Å, 4 Mg at 2.82 Å and 2 Ir at 3.05 and 3.08 Å", "Ir3": "8 Zr (4 at 2.83 and 4 at 2.88 Å) and 6 Ir (1 at 3.08, 1 at 3.13 and 4 at 3.35 Å)"}, "shortest_distances_of_other_pairs_Å": {"Mg–Mg": 3.35}, "lowest_mixture_of_other_formulas": [{"formula": "ZrIr", "space_group": "Cmcm", "share_of_atoms": 0.6, "formation_energy_eV_per_atom": -0.972, "structure_is_from": "the Materials Project"}, {"formula": "MgZrIr2", "space_group": "Fm-3m", "share_of_atoms": 0.4, "formation_energy_eV_per_atom": -0.839, "structure_is_from": "the Materials Project"}], "energy_above_that_mixture_meV_per_atom": 87}, "structure": {"cell": {"a": 3.349, "c": 15.457}, "sites": [["Mg", "1a", 0, 0, 0], ["Zr", "2g", 0, 0, 0.1916], ["Zr", "2g", 0, 0, 0.3982], ["Ir", "1d", 0.5, 0.5, 0.5], ["Ir", "2h", 0.5, 0.5, 0.0986], ["Ir", "2h", 0.5, 0.5, 0.2978]], "relaxed_in": "r²SCAN", "before_relaxation": {"source": "a calculated one from the Alexandria database", "space_group": "P4/mmm", "cell": {"a": 3.374, "c": 15.518}, "sites": [["Mg", "1a", 0, 0, 0], ["Zr", "2g", 0, 0, 0.191], ["Zr", "2g", 0, 0, 0.3983], ["Ir", "1d", 0.5, 0.5, 0.5], ["Ir", "2h", 0.5, 0.5, 0.0988], ["Ir", "2h", 0.5, 0.5, 0.2977]]}}, "notes_on_the_results": {"notes": ["No lower state came from starting with parallel or opposed spins."]}, "run_times": {"relaxation_and_ground_state": ["The learned potential PET-MAD, first guess at the structure, which DFT may not use (10 atoms): 9 s on 4 vCPUs (Intel Xeon).", "Our DFT code, r²SCAN single point, 11 runs (10 atoms): from 13 s (50 k-points, spin-polarised) to 40 s (256 k-points, spin-polarised, light settings) on 4 vCPUs (Intel Xeon), summing to 4.7 min.", "Our DFT code, r²SCAN single point, 2 runs (20 atoms, 128 k-points, spin-polarised, light settings): 18 to 22 s each on 16 vCPUs (Intel Xeon).", "Our DFT code, r²SCAN relaxation (10 atoms, 256 k-points, 5 steps): 11 s on 16 vCPUs (Intel Xeon).", "Our DFT code, r²SCAN single point with band energies (10 atoms, 288 k-points, bands at 141 k-points): 12 s on 16 vCPUs (Intel Xeon).", "Our DFT code, r²SCAN single point with density of states (10 atoms, 98 k-points, 784-point k-mesh for the density of states): 18 s on 4 vCPUs (Intel Xeon).", "Our DFT code, r²SCAN+SOC single point with density of states (10 atoms, 98 k-points, 784-point k-mesh for the density of states): 20 s on 16 vCPUs (Intel Xeon).", "Together these used 43 vCPU-minutes."]}}